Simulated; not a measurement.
{"formula": "Cs2NaTbF6", "space_group": "Fm-3m", "property": "effective masses", "method": {"name": "r²SCAN without spin–orbit coupling or phonons, as the bare bands' conductivity masses, averaged over each edge's carriers at 300 K", "program": "Our DFT code and BoltzTraP2 26.3.1"}, "notes": ["The distance to the next band is the least at one k-point, among the states within 0.1 eV of the edge.", "Real 4f levels, which are left out, can lie within the gap, and then take the place of a band edge.", "The remaining notes are on the crystal's structure and ground state.", "Tb is calculated as trivalent, with its 4f electrons held in the core, so their moment and levels are left out. Its PAW file is pslibrary's, regenerated with an added f projector that was set by agreement with VASP.", "Tb's filled 4f level can really lie above the anions' bands, and narrow the gap greatly.", "The gap in r²SCAN is usually too narrow, unless a real 4f level lies inside it."], "caution": "Some of these results are doubtful; see the notes after them.", "structure": {"cell": {"a": 9.047}, "sites": [["Cs", "8c", 0.25, 0.25, 0.25], ["Na", "4a", 0, 0, 0], ["Tb", "4b", 0.5, 0.5, 0.5], ["F", "24e", 0.2579, 0, 0]], "relaxed_in": "r²SCAN", "starting_structure": "a calculated one from the Materials Project"}, "values": {"electron_mass_mₑ": 0.46, "electron_density_of_states_mass_mₑ": 0.46, "effective_density_of_conduction_states_at_300_K_per_cm3": 7.8e+18, "conduction_bottom_at": "Γ", "distance_to_the_next_conduction_band_eV": 0.92, "hole_mass_mₑ": 12, "hole_density_of_states_mass_mₑ": 34, "effective_density_of_valence_states_at_300_K_per_cm3": 4.9e+21, "valence_top_at": "Γ", "distance_to_the_next_valence_band_eV": 0.0}, "ground_state": {"method": "r²SCAN", "program": "our DFT code", "energy_above_hull_meV_per_atom": 0, "magnetic_order_without_4f_moments": "none"}, "notes_on_the_results": {"notes": ["Three bands meet at the valence top, to within 5 meV."], "on_the_method": {"known_error": "We have no test on bands as narrow as its holes', whose masses depend strongly on the functional, and whose real carriers often hop as small polarons."}}, "run_times": {"this_property": ["Our DFT code, r²SCAN single point with band energies, 4 runs (10 atoms, 4×4×4 k-mesh): from 5 s (bands at 1 k-point) to 23 s (bands at 108 k-points) on 4 vCPUs (Intel Xeon), summing to 48 s.", "Our DFT code, r²SCAN single point with band energies, 2 runs (10 atoms, 4×4×4 k-mesh, bands at 320 k-points): 9 to 26 s each on 16 vCPUs (Intel Xeon).", "BoltzTraP2, band interpolation and Boltzmann transport (10 atoms, 13 bands, 160 irreducible k-points): 9 s on 4 vCPUs (AMD EPYC).", "Together these used 13 vCPU-minutes."]}}